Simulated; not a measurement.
{"formula": "MgMn2Sb4O12", "space_group": "P1", "property": "magnetic ordering temperature, exchange couplings and magnons", "method": {"name": "r²SCAN+U (U = 1.7 eV on Mn) fit to collinear orders' energies, with a classical Monte Carlo", "program": "The DFT code and UppASD 6.0.2", "known_error": "On oxides and fluorides with a U it was mostly too low, and came within a quarter of the measured ordering temperature for 7 of 9 in our first test but only 1 of 11 in a second, where it gave 0.1 to 2 times the measured one, and it was far too high for a ferromagnetic iodide."}, "notes": ["These values belong to the calculated collinear order, which may well not be the real one, and another order would have others.", "The couplings are from the energies of collinear orders, with the relaxed crystal held. 25 runs were made, in cells of up to 38 atoms. The k-meshes have 18 to 36 points.", "The model leaves out anisotropy, which can hold a collinear order against a small gain.", "The Curie–Weiss temperature is much rougher than an ordering temperature, and can have the wrong sign where couplings compete.", "A coupling's neighbours are the number of such pairs that an atom of its first site has, on average.", "With the same couplings, quantum spins S would have mean-field and Curie–Weiss temperatures (S + 1)/S times as large as these classical ones.", "With a U the couplings and magnons may still be too strong. Classical spins order too low, which can hide that in the temperature.", "An element's sites are numbered as they come in the structure.", "The values leave out spin–orbit coupling.", "The remaining notes are on the crystal's structure and ground state.", "In our tests on oxides, the gap in r²SCAN with a U missed measured ones by 0.5 eV on average, and was about as often too wide as too narrow.", "r²SCAN+U can choose the wrong magnetic order, or give one to a crystal that really has none."], "caution": "Some of these results are doubtful; see the notes after them.", "values": {"curie_temperature_K": null, "mean_field_temperature_K": null, "curie_weiss_temperature_K": -7.0, "model_keeps_the_order": false, "magnon_bandwidth_meV": null, "mean_spins_with_what_they_induce_μB": {"Mn1": 5.0, "Mn2": 5.0}, "chief_couplings": [{"pair": "Mn1–Mn2", "distance_Å": 3.33, "neighbours": 1, "spins": "opposed", "J_meV": -0.19}, {"pair": "Mn1–Mn2", "distance_Å": 4.47, "neighbours": 1, "spins": "opposed", "J_meV": -0.34}, {"pair": "Mn1–Mn2", "distance_Å": 5.27, "neighbours": 1, "spins": "opposed", "J_meV": -0.34}, {"pair": "Mn1–Mn2", "distance_Å": 6.17, "neighbours": 1, "spins": "opposed", "J_meV": -0.07}, {"pair": "Mn1–Mn2", "distance_Å": 6.34, "neighbours": 1, "spins": "opposed", "J_meV": -0.21}, {"pair": "Mn1–Mn1", "distance_Å": 6.12, "neighbours": 2, "spins": "parallel", "J_meV": -0.2}, {"pair": "Mn1–Mn1", "distance_Å": 6.37, "neighbours": 2, "spins": "parallel", "J_meV": -0.18}, {"pair": "Mn1–Mn1", "distance_Å": 6.92, "neighbours": 2, "spins": "parallel", "J_meV": -0.08}, {"pair": "Mn2–Mn2", "distance_Å": 6.12, "neighbours": 2, "spins": "parallel", "J_meV": -0.14}, {"pair": "Mn2–Mn2", "distance_Å": 6.92, "neighbours": 2, "spins": "parallel", "J_meV": -0.08}]}, "structure": {"cell": {"a": 6.367, "b": 6.115, "c": 6.918, "alpha": 71.71, "beta": 77.4, "gamma": 87.8}, "sites": [["Mg", "1a", -0.0069, -0.0212, 0.0218], ["Mn", "1a", 0.0669, 0.4149, 0.4944], ["Mn", "1a", 0.5996, 0.2929, 0.8404], ["Sb", "1a", 0.0235, 0.4808, 0.9946], ["Sb", "1a", 0.3272, 0.8578, 0.6644], ["Sb", "1a", 0.4313, 0.7499, 0.1636], ["Sb", "1a", 0.6779, 0.1714, 0.3521], ["O", "1a", 0.0149, 0.8086, 0.8036], ["O", "1a", -0.0007, 0.1691, 0.2211], ["O", "1a", 0.0621, 0.6417, 0.1903], ["O", "1a", 0.2609, 0.7337, 0.4538], ["O", "1a", 0.3512, 0.1792, 0.462], ["O", "1a", 0.3409, 0.5302, 0.8608], ["O", "1a", 0.3467, 0.9951, 0.9], ["O", "1a", 0.6448, 0.0138, 0.1333], ["O", "1a", 0.6387, 0.8637, 0.5613], ["O", "1a", 0.7033, 0.4518, 0.0978], ["O", "1a", 0.7379, 0.3285, 0.534], ["O", "1a", 0.9775, 0.3071, 0.8151]], "relaxed_in": "r²SCAN+U (U = 1.7 eV on Mn)", "starting_structure": "a calculated one from the Materials Project"}, "ground_state": {"method": "r²SCAN+U", "program": "dft", "energy_above_hull_meV_per_atom": 130, "magnetic_order": "ferrimagnetic"}, "notes_on_the_results": {"notes": ["They are fitted to E = −Σ J e·e over pairs of unit vectors, so a positive J favours parallel spins. There are 14 couplings, out to 7.5 Å, which take in those of longer bonds. Of the couplings, 4 are too small to tell from none, and taken as none. The fit has no separate term for one bond within that reach, at 7.06 Å, so its coupling is either missing or taken in by others. The fit misses the energies by 0.03 meV per spin, where those energies span 1.3 meV per spin. So large a misfit could hide weak couplings that matter, so the results are rough. One of the orders lies 0.13 meV per spin below the calculated order.", "All of one atom's couplings add up to: Mn1 +0.25, Mn2 +0.72 meV. In such a sum each counts as positive where it favours this order. In the model, parallel spins lie 1.2 meV per spin above this order, with the structure held.", "Cooled in UppASD, the model ends in a spiral or canted state, 0.17 meV per spin below this order. That gain is 41.7% of the cooled state's energy. In that state the Mn1–Mn1 pairs at 6.12 Å that are parallel in this order have a mean cosine of −0.81, and the Mn1–Mn1 pairs at 6.37 Å that are parallel in this order have a mean cosine of −0.44.", "In a classical Monte Carlo (UppASD) the cooled state orders at 1.1 K, against 3.6 K in mean field. Since that state isn't the collinear order that was calculated, neither of its temperatures is given as a value.", "The remaining notes are on the crystal's structure and ground state.", "The crystal's relaxation moved far from the starting structure.", "Another structure of this formula, one from the Materials Project in space group P1 too but with its atoms arranged differently, lies 12 meV per atom below the crystal.", "Its opposed Mn moments are equal, as in an antiferromagnet, and it counts as ferrimagnetic only because no symmetry relates their sites."]}, "run_times": {"this_property": ["r²SCAN+U single point, 25 runs (spin-polarised): from 12 s (19 atoms, 36 k-points) to 39 s (38 atoms, 24 k-points) on 16 vCPUs (AMD EPYC), summing to 10 min.", "UppASD, classical Heisenberg Monte Carlo temperature scan with the model's ground state (2 spins and 10 couplings per cell, supercells of some thousands of spins): 34 s on 16 vCPUs (AMD EPYC).", "Together these used 2.8 vCPU-hours."]}}